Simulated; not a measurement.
{"formula": "NaPbYF6", "space_group": "P4_2nm", "property": "spin–orbit splittings at the band edges", "method": {"name": "r²SCAN with spin–orbit coupling", "program": "dft", "known_error": "In our tests on 11 semiconductors with no atom heavier than tellurium, r²SCAN's split-off energies were typically 5% under the measured ones (in Carrier and Wei, arXiv:cond-mat/0403409), while its gaps are usually too narrow, and its spin splittings have had only one test against measurement (Sakano et al., arXiv:1205.3005)."}, "notes": ["The bands, and so the gap, were made self-consistent with spin–orbit coupling, with no atom moved.", "Coordinates of k are in the reciprocal axes of the conventional cell.", "The remaining notes are on the crystal's structure and ground state.", "The gap of a halide in r²SCAN is typically 25 to 35% too narrow, by our tests.", "With spin–orbit coupling a gap in r²SCAN is usually too narrow, so it needn't be nearer the real one than the gap without."], "structure": {"cell": {"a": 5.311, "c": 10.969}, "sites": [["Na", "2a", 0, 0, 0], ["Pb", "2a", 0, 0, 0.3312], ["Y", "2a", 0, 0, 0.6645], ["F", "4c", 0.1796, 0.1796, 0.8216], ["F", "4c", 0.1955, 0.1955, 0.5188], ["F", "4c", 0.2082, 0.2082, 0.1624]], "relaxed_in": "r²SCAN", "starting_structure": "a calculated one from the Alexandria database"}, "values": {"r²SCAN_gap_without_the_coupling_eV": 5.67, "r²SCAN_gap_with_the_coupling_eV": 5.11, "valence_top_at": "X", "conduction_bottom_at": "near k = (0.5, 0.04, 0.5)", "valence_spin_splitting_meV": 0, "valence_spin_splitting_coefficient_α_eV_Å": 0.08, "conduction_spin_splitting_meV": 18, "conduction_spin_splitting_coefficient_α_eV_Å": 0.18}, "ground_state": {"method": "r²SCAN", "program": "dft", "energy_above_hull_meV_per_atom": 98, "magnetic_order": "none"}, "notes_on_the_results": {"notes": ["Without the coupling, neither edge is a threefold level that lies clear of the other bands, so no split-off energy is given.", "Spins at the valence edge: the band's two branches lie within 1 meV of each other. Near X they part by 2αk, with a linear coefficient α of 0.08 eV Å along [1 0 0] and next to nothing across it. The spins keep mostly to one axis, along [0 1 0]. Their component along it makes up 100% of their squared length, with each direction of k weighted by its splitting squared. The points that are equivalent to it, or nearly, have other axes, and over them all the share is 50%. Rashba's pattern makes up 50% of the spins' squared length, with the same weights.", "Spins at the conduction edge: the band's two branches lie 18 meV apart. The edge lies 0.049 Å⁻¹ from R, where time reversal makes them meet, and 4.8 meV lower than the band there. Near R they part by 2αk, with a linear coefficient α of 0.18 eV Å along [0 1 0] and next to nothing across it. The spins keep mostly to one axis, along [1 0 0]. Their component along it makes up 100% of their squared length, with each direction of k weighted by its splitting squared. The points that are equivalent to it, or nearly, have other axes, and over them all the share is 50%. Rashba's pattern makes up 50% of the spins' squared length, with the same weights."]}, "run_times": {"this_property": ["r²SCAN+SOC single point with band energies (18 atoms, 36 k-points, with a search for the band edges over many further k-points): 58 s on 16 vCPUs (Intel Xeon)."]}}